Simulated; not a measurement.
{"formula": "LiPbAcS3", "space_group": "P2_1/m", "property": "refractive index and optical absorption", "method": {"name": "r²SCAN+rVV10 by independent particles, moved to HSE06's gap, without excitons, local fields, phonons or spin–orbit coupling", "program": "dft", "known_error": "In our tests on 54 crystals with direct gaps over 1.2 eV, it missed the refractive index measured below the gap by 3% on average, while Abbe numbers were about a quarter too high, and absorption near the edge was often only half the measured."}, "notes": ["If p, d or f levels of Pb form a band edge, spin–orbit coupling mixes them, which can brighten a weak or forbidden transition, though not one that parity forbids, and can shrink the spread between polarisations.", "The onsets share the error of HSE06's gap. In our tests on 56 compounds of Tl, Pb or Bi, HSE06 without spin–orbit coupling missed the measured gap by 0.5 eV on average, and was usually too wide.", "Coordinates of k are in the reciprocal axes of the conventional cell.", "The remaining notes are on the crystal's structure and ground state.", "The gap in r²SCAN+rVV10 is typically 20 to 30% too narrow, by our tests.", "With spin–orbit coupling a gap in r²SCAN+rVV10 is usually too narrow, so it needn't be nearer the real one than the gap without."], "caution": "Some of these results are doubtful; see the notes after them.", "structure": {"cell": {"a": 8.675, "b": 4.08, "c": 8.807, "beta": 100.61}, "sites": [["Li", "2e", 0.0948, 0.25, 0.0926], ["Pb", "2e", 0.6541, 0.25, 0.6679], ["Ac", "2e", 0.1683, 0.25, 0.723], ["S", "2e", 0.1011, 0.25, 0.3689], ["S", "2e", 0.5948, 0.25, 0.3403], ["S", "2e", 0.8134, 0.25, 0.0148]], "relaxed_in": "r²SCAN+rVV10", "starting_structure": "a calculated one from the Alexandria database"}, "values": {"refractive_index_at_long_wavelengths": 2.54, "electronic_permittivity": 6.46, "refractive_index_at_589_nm": 2.72, "refractive_index_at_589_nm_by_polarisation": {"at 26° from c": 2.71, "at 16° from a": 2.73, "along b": 2.73}, "birefringence_at_long_wavelengths": 0.022, "birefringence_at_589_nm": 0.018, "abbe_number": 11, "onset_of_direct_absorption_at_1_per_μm_eV": 3.17, "onset_above_band_gap_eV": 0.45, "onset_of_direct_absorption_at_10_per_μm_eV": 3.65, "direct_absorption_at_589_nm_per_μm": 0, "efficiency_of_an_ideal_solar_cell_0.5_μm_thick_by_direct_absorption_percent": 3.4}, "ground_state": {"method": "r²SCAN+rVV10", "program": "dft", "energy_above_hull_meV_per_atom": 56, "magnetic_order": "none"}, "notes_on_the_results": {"notes": ["Every transition is moved up by 0.39 eV, which makes the least direct gap 2.84 eV, as in HSE06. The band gap in HSE06 is 2.72 eV, and without phonons nothing is absorbed between the two.", "The transition across r²SCAN+rVV10's least direct gap, at a point near k = (0.44, 0, 0.3), is weak: its Kane energy 2|p|²/m is 0.08 eV, as a mean over polarisations. The first transition at that point whose mean Kane energy is 1 eV or more lies 0.80 eV higher.", "Direct absorption that is under 1 per μm, but can still matter in a thick piece, begins at the least direct gap of 2.84 eV.", "Some polarisation reaches 1 per μm at 3.08 eV, and at 3.41 eV all of them do, a spread of 0.33 eV. The first polarisation lies nearly perpendicular to the ab plane and the last along b, 90° apart.", "Up to 10 eV, the mean ε₂, smoothed by 0.1 eV, has a peak of 16 at 5.0 eV.", "Sunlight (AM1.5G) offers 3.8 mA/cm² above the band gap of 2.72 eV, of which a film 500 nm thick on a mirror, with no reflection at its front, absorbs 1.5 by direct transitions. With only the radiative loss of a perfect absorber with that gap, a film's efficiency would be 3.4%.", "Spin–orbit coupling, which is left out, narrows the least direct gap by 0.24 eV, and may move the onsets by as much. The Abbe number would be lower, with the edge so near to blue light."]}, "run_times": {"this_property": ["HSE06 single point with band energies (12 atoms, 36 k-points, bands at 7 k-points): 19 s on 16 vCPUs (AMD EPYC).", "r²SCAN+rVV10 single point with independent-particle optics, 2 runs (12 atoms, 72 k-points): 73 s (1 k-point for the optics, 46 empty bands) and 18 min (80 empty bands, k·p interpolation between the k-points) on 4 vCPUs (Intel Xeon).", "Together these used 83 vCPU-minutes."]}}